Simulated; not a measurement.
{"formula": "IrIn6Bi2", "space_group": "Amm2", "property": "electric field gradients and quadrupole couplings", "method": {"name": "r²SCAN+rVV10", "program": "dft", "known_error": "These runs use's own PAW data, which differ from the ground state's."}, "notes": ["Spin–orbit coupling is left out, which can move the gradients at and beside Ir, In and Bi. In our tests it moved some heavy elements' by next to nothing, and Bi's in Bi₂Se₃ by over half."], "caution": "Some of these results are doubtful; see the notes after them.", "structure": {"cell": {"a": 4.166, "b": 15.318, "c": 7.149}, "sites": [["Ir", "2a", 0, 0, 0], ["In", "2a", 0, 0, 0.3915], ["In", "2b", 0.5, 0, 0.7177], ["In", "4d", 0, 0.1618, 0.8146], ["In", "4e", 0.5, 0.1039, 0.1228], ["Bi", "4e", 0.5, 0.1977, 0.4937]], "relaxed_in": "r²SCAN+rVV10", "starting_structure": "a calculated one from the Alexandria database"}, "values": {"sites": {"Ir": {"Vzz_1e21_V_per_m2": -2.77, "asymmetry": 0.39, "isotope": "191Ir", "quadrupole_coupling_size_MHz": 54.6, "highest_NQR_line_MHz": 28.0}, "In1": {"Vzz_1e21_V_per_m2": -21.5, "asymmetry": 0.76, "isotope": "115In", "quadrupole_coupling_size_MHz": 400, "highest_NQR_line_MHz": 63.5}, "In2": {"Vzz_1e21_V_per_m2": 16.8, "asymmetry": 0.02, "isotope": "115In", "quadrupole_coupling_size_MHz": 314, "highest_NQR_line_MHz": 52.3}, "In3": {"Vzz_1e21_V_per_m2": -13.6, "asymmetry": 0.41, "isotope": "115In", "quadrupole_coupling_size_MHz": 255, "highest_NQR_line_MHz": 41.8}, "In4": {"Vzz_1e21_V_per_m2": 13.8, "asymmetry": 0.36, "isotope": "115In", "quadrupole_coupling_size_MHz": 257, "highest_NQR_line_MHz": 42.3}, "Bi": {"Vzz_1e21_V_per_m2": 6.98, "asymmetry": 0.39, "Vzz_axis": "at 81° to its shortest bond (to In)", "isotope": "209Bi", "quadrupole_coupling_size_MHz": 71.2, "highest_NQR_line_MHz": 11.7}}}, "ground_state": {"method": "r²SCAN+rVV10", "program": "dft", "energy_above_hull_meV_per_atom": 54, "magnetic_order": "none"}, "notes_on_the_results": {"notes": ["The gradients are for atoms at rest. Vzz is the tensor's principal value of largest size. A coupling is the size of eQVzz/h, for the isotope's tabulated quadrupole moment Q (Stone, IAEA, INDC(NDS)-0833, 2021, and for Bi arXiv:2503.19488). A site's number counts its element's sites in the structure's order.", "At Bi, a coarser mesh of k-points changes the gradient by 11%.", "By Löwdin's projections in the DFT code, Bi's p orbital along the axis of Vzz holds 1.02 electrons, and the two across it 1.06 each on average. These counts move charge from anions to cations, so they compare only between sites with like neighbours, and to about 0.03 electron. In our tests an imbalance of under 0.2 electron followed the gradient poorly.", "The gradient at Ir is less sure than the known error says.", "At Ir, In1, In2, In3 and In4, a coarser mesh of k-points may change the gradient by up to a quarter, or by 0.04 × 10²¹ V/m² where it is small."]}, "run_times": {"this_property": ["r²SCAN+rVV10 single point with electric field gradients (9 atoms, 1,792 k-points): 3.8 min on 4 vCPUs (Intel Xeon).", "r²SCAN+rVV10 single point with electric field gradients on a coarser k-mesh as a check (9 atoms, 792 k-points): 63 s on 4 vCPUs (Intel Xeon).", "r²SCAN+rVV10 single point (9 atoms, 384 k-points): 20 s on 16 vCPUs (AMD EPYC).", "Together these used 25 vCPU-minutes."]}}